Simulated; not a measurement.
{"formula": "C2H5KN3O3PS2", "space_group": "P-1", "property": "Seebeck coefficient against doping and temperature", "of": {"carriers": "holes"}, "method": {"name": "Boltzmann equation at a constant relaxation time, on HSE06's bands with spin–orbit coupling, as our own script fitted them to its levels and r²SCAN's", "program": "The DFT code and BoltzTraP2 26.3.1", "known_error": "In our only tests with gaps over 1 eV in r²SCAN, on three oxides and TiCoSb, whose gaps reach 2.2 eV, it fell short of all 14 measured coefficients, typically by a third. Our checks add no k-points between the lines that a note describes, so a value can occasionally be off by several times what they show, above all where many bands cross near an edge, as in a supercell."}, "notes": ["Each mass is that of one parabolic band with as many holes and the same conductivity or Seebeck coefficient.", "The values without an axis are for grains of all orientations side by side. In so low a symmetry the axes are the conductivity's principal ones, which are found anew at each doping and temperature.", "While one sign of carrier conducts, the coefficient depends on how the relaxation time changes with energy, and not on its length. The second set of values has scattering in proportion to the density of states, which in doped crystals missed measurements by more, nearly always falling short, and sometimes had the wrong sign.", "The highest power factor is sought among the dopings of 10¹⁷ to 10²¹ per cm³ that give the coefficient the carriers' own sign, and leave the Fermi level within 0.5 eV of the gap.", "Doping only moves the Fermi level in the static crystal's bands, which is crude at 10²¹ per cm³. Phonon drag and polarons are left out, and whether the crystal can be so doped or so heated isn't calculated.", "The remaining notes are on the crystal's structure and ground state.", "The gap in r²SCAN+rVV10 is typically 20 to 30% too narrow, by our tests."], "caution": "Some of these results are doubtful; see the notes after them.", "structure": {"cell": {"a": 6.591, "b": 6.744, "c": 10.273, "alpha": 89.79, "beta": 75.93, "gamma": 81.79}, "sites": [["K", "2i", 0.1599, 0.3774, 0.2155], ["C", "2i", 0.2089, 0.9686, 0.6238], ["C", "2i", 0.3056, 0.2896, 0.53], ["P", "2i", 0.4112, 0.1792, 0.761], ["O", "2i", 0.114, 0.8267, 0.6131], ["O", "2i", 0.2965, 0.4063, 0.4378], ["O", "2i", 0.4178, 0.6853, 0.8929], ["N", "2i", 0.1831, 0.1377, 0.5499], ["N", "2i", 0.3446, 0.9666, 0.7042], ["N", "2i", 0.4332, 0.3008, 0.614], ["H", "2i", 0.078, 0.1402, 0.4902], ["H", "2i", 0.3385, 0.5715, 0.9058], ["H", "2i", 0.3536, 0.8457, 0.7658], ["H", "2i", 0.3883, 0.7512, 0.9817], ["H", "2i", 0.4664, 0.5924, 0.4065], ["S", "2i", 0.1665, 0.3106, 0.9014], ["S", "2i", 0.3103, 0.8688, 0.1988]], "relaxed_in": "r²SCAN+rVV10", "starting_structure": "a calculated one from the Materials Project"}, "values": {"net_doping_per_cm3": [1e+18, 1e+19, 1e+20, 1e+21], "seebeck_coefficient_microvolt_per_K": {"300 K": [708, 510, 311, 110], "600 K": [746, 547, 348, 144], "900 K": [766, 568, 369, 166]}, "seebeck_coefficient_with_scattering_by_density_of_states_microvolt_per_K": {"300 K": [690, 491, 294, 105], "600 K": [740, 542, 343, 141], "900 K": [764, 566, 367, 165]}, "seebeck_coefficient_by_axis_microvolt_per_K": {"best conducting": {"300 K": [715, 516, 318, 114], "600 K": [742, 544, 345, 137], "900 K": [760, 561, 362, 157]}, "second": {"300 K": [697, 499, 301, 107], "600 K": [754, 556, 358, 159], "900 K": [778, 580, 381, 179]}, "third": {"300 K": [682, 484, 284, 75], "600 K": [750, 551, 353, 163], "900 K": [792, 593, 395, 201]}}, "conductivity_over_relaxation_time_1e18_per_ohm_m_s": {"300 K": [0.0026, 0.026, 0.25, 2.1], "600 K": [0.0016, 0.015, 0.15, 1.3], "900 K": [0.0011, 0.011, 0.1, 0.9]}, "conductivity_over_relaxation_time_by_axis_1e18_per_ohm_m_s": {"best conducting": {"300 K": [0.0054, 0.054, 0.53, 4.5], "600 K": [0.0033, 0.033, 0.32, 2.7], "900 K": [0.0022, 0.022, 0.21, 1.8]}, "second": {"300 K": [0.0018, 0.018, 0.18, 1.4], "600 K": [0.0011, 0.011, 0.11, 0.93], "900 K": [0.00079, 0.0079, 0.078, 0.69]}, "third": {"300 K": [0.00055, 0.0054, 0.052, 0.34], "600 K": [0.00029, 0.0029, 0.028, 0.23], "900 K": [0.00021, 0.0021, 0.021, 0.19]}}, "fermi_level_below_the_valence_band_top_eV": {"300 K": [-0.17, -0.11, -0.05, 0.03], "600 K": [-0.38, -0.26, -0.14, -0.01], "900 K": [-0.6, -0.43, -0.25, -0.05]}, "conductivity_mass_in_electron_masses": {"300 K": [11, 11, 11, 14], "600 K": [18, 18, 18, 22], "900 K": [27, 27, 27, 31]}, "seebeck_mass_in_electron_masses": {"300 K": [5.3, 5.3, 5.2, 4.0], "600 K": [3.5, 3.5, 3.5, 2.9], "900 K": [2.8, 2.8, 2.7, 2.4]}, "highest_power_factor_over_relaxation_time_1e10_W_per_m_K2_s": {"300 K": 3.5, "600 K": 3.0, "900 K": 2.6}, "doping_at_that_power_factor_per_cm3": {"300 K": 4e+20, "600 K": 5e+20, "900 K": 7e+20}, "seebeck_coefficient_at_that_power_factor_microvolt_per_K": {"300 K": 192, "600 K": 200, "900 K": 200}, "gap_of_these_bands_eV": 4.7}, "ground_state": {"method": "r²SCAN+rVV10", "program": "dft", "energy_above_hull_meV_per_atom": 96, "magnetic_order": "none"}, "notes_on_the_results": {"notes": ["The holes are so heavy that they may hop rather than move in bands, which the calculation assumes.", "The bands are r²SCAN's, corrected by a fit to HSE06's own levels at 37 k-points. Near the edges the fit misses a point that is left out of it by about 1 meV, on average.", "The bands have a gap of 4.70 eV, against a gap of 3.88 eV in r²SCAN with spin–orbit coupling.", "Within 0.3 eV of their top, the valence bands have maxima at the zone-boundary point k = (0, 0, 0.5) (one valley), at a point near k = (0.23, 0.4, −0.08) (2 valleys, 0.14 eV lower) and at the zone-boundary point k = (0.5, 0.5, 0) (one valley, 0.29 eV lower). Here k is in the reciprocal axes of the conventional cell. Valleys with a barrier of under 15 meV between them count as one. Where two bands cross, the interpolation can make the crossing look like a valley.", "The sums count the calculated bands' states within 1.2 eV of the band edges, with BoltzTraP2's limit on the Fermi function's argument (fd._FD_XMAX) set to 60. For the second set, our script finds the mean squared velocity at each energy in bins of 0.005 meV, on up to eight randomly shifted k-meshes.", "BoltzTraP2 interpolated the bands from 182 k-points that symmetry leaves distinct, and misses further points near the edges by about 1 meV. The crystal's lattice planes lie up to 10.0 Å apart, so each k-point near a band edge was put on a line of 12 across the zone, at right angles to those planes. As a check, the sums were repeated with lines of half as many, and with a Fourier series that is smoother from one line to the next, each time with other random shifts. That changes the given tables of Seebeck coefficients and conductivities by 2% or less, with a coefficient's size taken as at least 86 μV/K and at most 500."]}, "run_times": {"this_property": ["r²SCAN single point, 2 runs (34 atoms): 11 s (24 k-points) and 17 s (90 k-points) on 16 vCPUs (AMD EPYC).", "r²SCAN single point with band energies, 2 runs (34 atoms, 24 k-points): 11 s (bands at 44 k-points) and 28 s (bands at 109 k-points) on 16 vCPUs (AMD EPYC).", "r²SCAN+SOC single point with band energies, 3 runs (34 atoms, 24 k-points): from 16 s (bands at 7 k-points) to 63 s (bands at 40 k-points) on 16 vCPUs, summing to 2.2 min.", "Gaussian-process model of a hybrid's correction to the bands, 3 runs: 1 to 2 s each on 4 vCPUs (AMD EPYC), summing to 5 s.", "HSE06+SOC single point with band energies, 3 runs (34 atoms, 12 k-points, light settings): from 60 s (bands at 9 k-points) to 2.0 min (bands at 12 k-points) on 32 vCPUs, summing to 4.5 min.", "r²SCAN+SOC single point with band energies, 2 runs (34 atoms, 24 k-points, bands at 71 k-points): 2.3 to 3.6 min each on 16 vCPUs (Intel Xeon).", "BoltzTraP2, band interpolation and Boltzmann transport, 3 runs (34 atoms, 11 bands): from 19 s (92 irreducible k-points) to 21 s (182 irreducible k-points) on 4 vCPUs (AMD EPYC), summing to 60 s.", "BoltzTraP2, band interpolation and search for valleys (34 atoms, 11 bands, 46 irreducible k-points): 5 s on 4 vCPUs (AMD EPYC).", "Together these used 4.9 vCPU-hours."]}}